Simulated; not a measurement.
{"material": "amorphous Si₈₀Al₂₀ oxide", "family": "silicate glasses and oxynitrides", "design": {"base": "Si", "second": "Al", "second_percent": 20, "third": null, "third_percent": 0, "fourth": null, "fourth_percent": 0, "nitrogen": 0}, "nominal_atomic_percent": {"Al": 6.9, "O": 65.52, "Si": 27.59}, "method": "One cell of this glass, which learned potentials quenched from the melt and DFT then relaxed. One cell's values scatter about the glass's. Springs kept the hot anions from pairing. So fast a quench leaves more disorder than a real glass has, and the composition may really crystallise or unmix. VASP then calculated the cells in r²SCAN+rVV10 at one k-point, without spin. A cell counts as relaxed if no force is over 0.15 eV/Å. A learned potential proposes how the ions follow a strain or a field, and directions in which it slides are pinned. That can leave one cell's modulus a fifth too high. The moduli are Voigt's averages, an upper bound. Neighbours are counted within 1.32 times the cation's usual distance to its three nearest anions, and their means are over the cations. The mean bond length averages each kind of bond's median. The formation energy is from the elements' crystals and molecules, whose runs had their own cutoff and k-meshes, with no correction. The electrons' responses are plain r²SCAN's. The spectrum is of independent electrons on a finer mesh, with the empty bands raised by HSE06's shift. Tauc's line is fitted where α is 30,000 to 200,000 per cm, and no gap is given where it ends well below the cells' lowest transitions. The index is at 633 nm, from ε∞ in a finite field, with that spectrum's dispersion.", "check_against_measurements": {"summary": "Against measurements on dense films and bulk glasses of oxides and oxynitrides, this method's mean error, and its root-mean-square error in a change, were: density 1% low and 5% (45 cases); Young's modulus 18% low and 21% (29 cases); index 1% high and 3% (34 cases); dielectric constant κ 3% low and 37% (76 cases); Tauc gap 13% low and 23% (31 cases, and 1 with no value). Over amorphous materials of all sorts, they were 1% high and 2% for 50 bond lengths, and 1% high and 13% for 53 coordination numbers. No formation energy or thermal conductivity was compared.", "properties": {"density": {"bar": "met", "least_change_taken_as_resolved": "12%"}, "Young's modulus": {"bar": "missed, with an error in a change of 21% (23% among films), against a bar of 11% and 64% for predicting no change", "least_change_taken_as_resolved": "26%"}, "refractive index": {"bar": "missed, with an error in a change of 4.1% among films, against a bar of 3.5% and 19% for predicting no change", "least_change_taken_as_resolved": "7%"}, "dielectric constant κ": {"bar": "missed, with an error in a change of 37% (45% among films), against a bar of 15% and 90% for predicting no change", "least_change_taken_as_resolved": "45%"}, "Tauc gap": {"bar": "missed, with an error in a change of 23%, against a bar of 9% and 39% for predicting no change", "least_change_taken_as_resolved": "26%"}, "mean bond length": {"bar": "missed, with an error in a change of 2.7% among films, against a bar of 2% and 22% for predicting no change", "least_change_taken_as_resolved": "4%"}, "mean coordination number": {"bar": "missed, with an error in a change of 13% (15% among films), against a bar of 10% and 69% for predicting no change", "least_change_taken_as_resolved": "17%"}}}, "atoms_in_the_cell": {"Al": 8, "O": 66, "Si": 27}, "density_g_per_cm3": 2.315, "youngs_modulus_gpa": 79.189, "mean_coordination": 4.029, "mean_bond_length_angstrom": 1.649, "formation_energy_ev_per_atom": -2.979, "static_dielectric_constant": 4.276, "refractive_index": 1.49, "tauc_gap_ev": 7.011, "bulk_modulus_gpa": 51.954, "shear_modulus_gpa": 31.778, "electronic_dielectric_constant": 2.195, "hse06_gap_between_levels_at_gamma_ev": 6.36, "failures": [], "structure_from_the_learned_potential": {"cubic_cell_side_angstrom": 11.348, "positions_angstrom": {"Al": [[7.098, 10.232, 3.455], [1.221, 10.771, 9.48], [5.797, 10.881, 0.4], [9.255, 5.94, 3.028], [3.805, 2.677, 6.679], [4.352, 7.818, 11.114], [10.204, 8.061, 0.916], [3.028, 0.995, 4.666]], "O": [[7.909, 5.037, 5.412], [3.527, 4.864, 9.341], [5.645, 10.678, 8.509], [9.312, 4.159, 7.411], [1.248, 9.091, 9.057], [3.53, 2.74, 1.506], [9.627, 6.395, 1.349], [11.082, 1.883, 0.392], [4.192, 7.464, 9.437], [6.403, 5.732, 9.753], [1.72, 6.569, 9.526], [10.577, 8.813, 4.976], [8.773, 8.774, 0.312], [6.986, 2.747, 4.654], [10.223, 4.315, 0.015], [0.095, 2.759, 6.933], [2.516, 8.383, 11.338], [3.543, 2.443, 10.317], [9.252, 0.002, 0.874], [1.257, 7.423, 5.635], [3.051, 6.452, 7.246], [9.433, 1.108, 9.851], [10.703, 8.752, 2.375], [1.064, 0.602, 8.226], [5.211, 6.533, 0.556], [10.136, 6.531, 6.393], [5.41, 3.848, 0.115], [7.59, 5.046, 0.58], [7.087, 8.291, 9.252], [4.521, 9.592, 0.408], [1.033, 3.648, 1.695], [2.357, 3.015, 8.068], [8.9, 6.344, 10.094], [2.165, 10.527, 1.657], [5.237, 1.123, 0.485], [2.926, 3.912, 3.667], [11.316, 10.843, 10.674], [1.231, 3.687, 10.39], [2.678, 10.971, 10.447], [10.672, 6.331, 3.947], [5.986, 6.889, 5.565], [2.323, 1.697, 6.098], [4.119, 4.195, 5.994], [6.478, 0.703, 6.347], [3.924, 8.472, 5.854], [6.925, 10.198, 1.67], [1.982, 1.512, 3.189], [7.093, 1.49, 8.753], [3.305, 6.278, 4.599], [8.265, 10.498, 8.228], [8.785, 4.228, 3.097], [8.812, 10.208, 3.67], [0.068, 10.933, 3.439], [5.515, 5.013, 3.885], [7.153, 10.658, 10.681], [7.875, 6.369, 7.683], [7.707, 6.686, 3.453], [6.474, 9.017, 6.834], [6.384, 0.441, 3.677], [4.63, 1.766, 7.851], [4.544, 1.755, 5.031], [6.001, 9.165, 4.259], [9.553, 2.863, 5.187], [9.262, 1.403, 7.327], [11.345, 7.711, 11.07], [2.622, 10.743, 4.232]], "Si": [[6.882, 9.604, 8.28], [1.601, 11.114, 3.047], [11.036, 7.273, 5.199], [8.514, 0.723, 8.599], [6.155, 1.371, 4.91], [5.894, 0.824, 7.887], [3.179, 6.378, 8.832], [9.858, 2.763, 6.768], [8.154, 10.199, 0.523], [2.882, 9.999, 0.313], [8.328, 3.587, 4.462], [5.561, 8.474, 5.618], [10.288, 0.607, 11.129], [1.246, 7.959, 10.171], [7.558, 6.732, 9.222], [8.896, 5.581, 6.761], [3.992, 4.828, 4.532], [4.517, 2.513, 0.254], [2.643, 3.545, 9.605], [6.093, 5.298, 11.301], [9.081, 5.465, 0.105], [0.2, 3.415, 0.281], [2.314, 3.026, 2.469], [2.857, 7.222, 5.839], [6.687, 6.002, 4.455], [10.311, 9.68, 3.612], [1.336, 1.894, 7.398]]}}, "structure_relaxed_by_dft": {"cubic_cell_side_angstrom": 11.334, "positions_angstrom": {"Al": [[7.083, 10.216, 3.45], [1.215, 10.756, 9.462], [5.787, 10.857, 0.413], [9.244, 5.94, 3.018], [3.8, 2.683, 6.672], [4.338, 7.807, 11.116], [10.193, 8.046, 0.911], [3.024, 1.002, 4.661]], "O": [[7.902, 5.038, 5.393], [3.539, 4.858, 9.347], [5.639, 10.669, 8.499], [9.278, 4.151, 7.402], [1.237, 9.079, 9.03], [3.503, 2.729, 1.499], [9.613, 6.388, 1.341], [11.077, 1.875, 0.398], [4.194, 7.463, 9.435], [6.386, 5.712, 9.741], [1.725, 6.556, 9.51], [10.572, 8.806, 4.973], [8.759, 8.755, 0.312], [6.985, 2.746, 4.664], [10.212, 4.306, 0.011], [0.099, 2.78, 6.929], [2.505, 8.374, 11.313], [3.548, 2.424, 10.297], [9.237, 0.0, 0.877], [1.257, 7.402, 5.639], [3.065, 6.431, 7.239], [9.437, 1.102, 9.836], [10.69, 8.748, 2.367], [1.054, 0.618, 8.23], [5.195, 6.518, 0.565], [10.113, 6.527, 6.386], [5.401, 3.833, 0.127], [7.579, 5.034, 0.582], [7.074, 8.278, 9.247], [4.509, 9.575, 0.409], [1.02, 3.662, 1.701], [2.365, 3.019, 8.055], [8.884, 6.326, 10.074], [2.158, 10.516, 1.653], [5.224, 1.11, 0.507], [2.926, 3.908, 3.666], [11.311, 10.816, 10.675], [1.237, 3.672, 10.378], [2.674, 10.96, 10.423], [10.658, 6.325, 3.94], [5.981, 6.878, 5.563], [2.32, 1.695, 6.091], [4.13, 4.196, 5.987], [6.474, 0.695, 6.334], [3.919, 8.466, 5.864], [6.913, 10.174, 1.672], [1.972, 1.513, 3.187], [7.094, 1.495, 8.738], [3.314, 6.283, 4.588], [8.259, 10.484, 8.22], [8.774, 4.232, 3.078], [8.794, 10.19, 3.671], [0.065, 10.924, 3.445], [5.516, 5.01, 3.864], [7.138, 10.645, 10.671], [7.846, 6.363, 7.665], [7.705, 6.696, 3.447], [6.471, 9.008, 6.827], [6.373, 0.442, 3.664], [4.632, 1.775, 7.838], [4.537, 1.76, 5.023], [5.986, 9.149, 4.252], [9.559, 2.881, 5.169], [9.257, 1.402, 7.304], [11.326, 7.694, 11.048], [2.629, 10.733, 4.225]], "Si": [[6.876, 9.591, 8.277], [1.597, 11.104, 3.045], [11.025, 7.262, 5.198], [8.517, 0.725, 8.583], [6.148, 1.372, 4.9], [5.891, 0.828, 7.874], [3.19, 6.369, 8.826], [9.848, 2.768, 6.753], [8.141, 10.181, 0.525], [2.872, 9.989, 0.306], [8.322, 3.586, 4.443], [5.554, 8.462, 5.619], [10.282, 0.6, 11.122], [1.239, 7.946, 10.145], [7.538, 6.718, 9.207], [8.874, 5.577, 6.752], [3.996, 4.828, 4.524], [4.505, 2.5, 0.26], [2.652, 3.538, 9.596], [6.08, 5.281, 11.292], [9.067, 5.452, 0.102], [0.203, 3.409, 0.282], [2.3, 3.031, 2.471], [2.857, 7.212, 5.84], [6.682, 6.003, 4.443], [10.297, 9.67, 3.61], [1.334, 1.903, 7.389]]}}, "run_times": ["melt and quench on the learned potential PET-MAD-S 1.6 (with VASP's single points, to correct its pressure), 5 runs (96 to 104 atoms): 5,149 to 7,166 s each on 4 vCPUs (AMD EPYC).", "r²SCAN+rVV10 relaxation in VASP, 6 runs (96 to 104 atoms): 225 to 411 s each on 16 vCPUs (AMD EPYC, Intel Xeon).", "r²SCAN response to a field in VASP, 4 runs (96 to 104 atoms): 1,083 to 2,216 s each on 16 vCPUs (AMD EPYC).", "r²SCAN response to a field in VASP (again, by damped steps, as the Born charges had missed their sum rule), 2 runs (96 to 104 atoms): 1,310 to 2,648 s each on 16 vCPUs (AMD EPYC).", "r²SCAN+rVV10 force constants in VASP, 4 runs (96 to 104 atoms): 459 to 755 s each on 16 vCPUs (AMD EPYC).", "r²SCAN+rVV10 elastic constants in VASP, 6 runs (96 to 104 atoms): 609 to 1,223 s each on 16 vCPUs (AMD EPYC, Intel Xeon).", "HSE06 levels in VASP, 4 runs (96 to 104 atoms): 126 to 217 s each on 16 vCPUs (AMD EPYC).", "r²SCAN optical spectrum in VASP, 4 runs (96 to 104 atoms): 370 to 792 s each on 16 vCPUs (AMD EPYC, Intel Xeon).", "melt and quench on the learned potential PET-MAD-S 1.6 (104 atoms): 3,720 s on 4 vCPUs (Intel Xeon)."]}